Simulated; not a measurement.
{"formula": "MgZnTe2", "space_group": "P-4m2", "property": "relaxed structure and formation energy", "method": {"name": "r²SCAN+rVV10", "program": "dft", "known_error": "On compounds with a large volume per atom in our tests, it missed measured formation enthalpies by 0.06 eV per atom and volumes by 1.7% on average. Its competing phases and elements may have used any of our builds. Put on one zero, their energies agreed within 0.13 meV per atom in nine of ten, but about one magnetic run in fifty ended in another state."}, "notes": ["A learned potential took the relaxation's first steps, and DFT finished it. No distortion of lower symmetry was looked for, except any that an order of spins or orbitals brings, so the crystal may be unstable against one.", "The values with spin–orbit coupling rest on a further run, with no atom moved. All the others leave it out.", "The hull is built from a list of measured and predicted phases of these elements, in the same method. Most of those were relaxed by a learned potential and then loosely by DFT, which in a few left the potential's cell as it was.", "The formation energy is relative to hcp Mg, hcp Zn and trigonal Te.", "The gap in r²SCAN+rVV10 is typically 20 to 30% too narrow, by our tests.", "With spin–orbit coupling a gap in r²SCAN+rVV10 is usually too narrow, so it needn't be nearer the real one than the gap without."], "structure": {"cell": {"a": 4.409, "c": 6.319}, "sites": [["Mg", "1a", 0, 0, 0], ["Zn", "1c", 0.5, 0.5, 0.5], ["Te", "2g", 0, 0.5, 0.2651]], "relaxed_in": "r²SCAN+rVV10", "before_relaxation": {"source": "a calculated one, made by putting other elements into a structure from the Materials Project or the Crystallography Open Database and relaxing it with the learned potential PET-OMat", "space_group": "P-4m2", "cell": {"a": 4.481, "c": 6.397}, "sites": [["Mg", "1a", 0, 0, 0], ["Zn", "1c", 0.5, 0.5, 0.5], ["Te", "2g", 0, 0.5, 0.2642]]}}, "values": {"formation_energy_eV_per_atom": -0.76, "energy_above_hull_meV_per_atom": 21, "cohesive_energy_eV_per_atom": 2.89, "band_gap_eV": 2.11, "gap_is_direct": true, "least_direct_gap_eV": 2.11, "density_g_per_cm3": 4.66, "volume_Å3_per_atom": 30.71, "magnetic_order": "none", "formation_energy_with_spin_orbit_eV_per_atom": -0.751, "band_gap_with_spin_orbit_eV": 1.85, "least_direct_gap_with_spin_orbit_eV": 1.85, "dimensions_of_bonding": 3, "is_polar": false, "nearest_neighbours_Å": {"Zn–Te": 2.66, "Mg–Te": 2.77}, "neighbours": {"Mg": "4 Te at 2.77 Å [MgTe₄ tetrahedron]", "Zn": "4 Te at 2.66 Å [ZnTe₄ tetrahedron]", "Te": "2 Zn at 2.66 Å and 2 Mg at 2.77 Å"}, "lowest_mixture_of_other_formulas": [{"formula": "MgTe", "space_group": "P6_3mc", "share_of_atoms": 0.5, "formation_energy_eV_per_atom": -1.029, "structure_is_from": "the Materials Project"}, {"formula": "ZnTe", "space_group": "F-43m", "share_of_atoms": 0.5, "formation_energy_eV_per_atom": -0.534, "structure_is_from": "the Materials Project"}], "energy_above_that_mixture_meV_per_atom": 21}, "notes_on_the_results": {"notes": ["Through its 4 Te, Mg shares corners with 4 Mg (Mg–Te–Mg 106°) and 8 Zn. Through its 4 Te, Zn shares corners with 8 Mg and 4 Zn (Zn–Te–Zn 112°).", "Another structure of this formula, one from Alexandria in space group I-42d, lies 6 meV per atom below the crystal. That structure has a formation energy of −0.766 eV per atom and 30.5 Å³ per atom, and is listed with 8 atoms in its primitive cell. On its own mesh of k-points, that structure's gap is 2.5 eV in r²SCAN+rVV10.", "No moments survive from a start with parallel spins.", "The band gap is direct, at Γ."]}, "run_times": {"relaxation_and_ground_state": ["The learned potential PET-MAD, first guess at the structure, which DFT may not use (4 atoms): 10 s on 4 vCPUs (AMD EPYC).", "r²SCAN+rVV10 single point, 3 runs (4 atoms): from 5 s (72 k-points, spin-polarised) to 9 s (294 k-points) on 4 vCPUs, summing to 20 s.", "r²SCAN+rVV10 relaxation (4 atoms, 72 k-points, 5 steps): 5 s on 4 vCPUs (Intel Xeon 6975P-C).", "r²SCAN+rVV10 single point with band energies, 2 runs (4 atoms, 72 k-points): 5 s (bands at 63 k-points) and 6 s (bands at 10 k-points) on 4 vCPUs (Intel Xeon 6975P-C).", "r²SCAN+rVV10+SOC single point with band energies, 2 runs (4 atoms, 64 k-points): 12 s (with a search for the band edges over many further k-points) and 16 s (bands at 9 k-points) on 4 vCPUs (Intel Xeon).", "Together these used 4.9 vCPU-minutes."]}}